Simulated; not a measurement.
{"material": "amorphous TiZrO₄ on Ge", "family": "amorphous insulators on silicon, germanium and other cubic channels", "design": {"channel": "Ge", "host": "Ti", "guest": "Zr", "share": 0.5, "nitrogen": 0}, "what": "one periodic stack of amorphous TiZrO₄ and Ge(001), with two interfaces", "formula": "Ti21Zr21Ge88O100", "method": "A stack is periodic, with two abrupt interfaces on Ge(001), and has no native oxide, interlayer, hydrogen or fixed charge. The insulator has just enough extra anions to take the electrons of the faces' cut bonds. The insulator was melted and quenched between the faces by the learned potential PET-MAD, with every mass set to 25 u, under restraints that keep the channel whole, its back bonds free of anions, the anions apart and the film unpolarised. Then r²SCAN relaxed it for up to about eight steps at one k-point, with the channel's inner planes held, and lined up the two sides by the potentials at their atoms. The insulator's edges are medians over 6 cells of the glass alone, which PET-MAD quenched and r²SCAN relaxed. They are from PBE0 with 1/ε∞ of exact exchange, in one snapshot of PET-MAD's zero-point and 300 K vibrations. The channel's edges are HSE06's at r²SCAN's lattice, with the valence edge raised as spin–orbit coupling raises r²SCAN's. The code is our DFT code, but for the channel's lattice and spin–orbit shift and the glass's ε∞, which are VASP's.", "check_against_measurements": {"summary": "This method failed its check, against internal photoemission from one group on 12 channels and photoemission from seven groups on silicon. Between channels, a change in the insulator's conduction edge over the channel's valence edge was 0.68 eV off (root mean square), where 0.5 was allowed and predicting no change gives 0.70. A change of insulator was 0.69 eV off for electrons, against 0.64, and 0.87 for holes, against 0.92. Without silica, both were about twice as far off as predicting no change. Against internal photoemission, the conduction edges of insulators other than silica lay 0.5 eV too low on silicon, on average, and 0.5 eV too high on germanium. Barriers for holes were 0.7 eV too high on average, and Al₂O₃'s and HfO₂'s on silicon 0.9 to 2.3 eV too high. Nine of the alloy channels weren't compared, SiGe among them. The channel's gap, which the barrier for electrons subtracts, is unchecked, as are the density, the permittivity and the bonds.", "properties": {}}, "caveats": ["The potential feels no long-range field, and it sets where the ions near the interface end up, and so the interface's dipole. Melting eight pairs again in r²SCAN moved their mean barriers by up to 0.7 eV, and the standard errors leave that out.", "A stack has a gap if r²SCAN gives it over 0.3 eV at its one k-point. The others are averaged in, and the mean is unsound if they are the majority.", "By our own rule, a cell is partly crystallised if its cations' strongest Bragg peak is over half a perfect crystal's. Glassy ones have 0.15 to 0.4 of it, and some lie between.", "The hybrid's gaps of these glasses can miss those of real films by about 2 eV either way. Silica's is 9.9 eV against a measured 8.9 (Afanas'ev and Stesmans, 2000)."], "this_stack": {"electron_barrier_ev": 1.665, "hole_barrier_ev": 2.754, "r2scan_gap_at_one_k_point_ev": 0.76}, "mean_of_all_stacks": {"electron_barrier_ev": 1.572, "hole_barrier_ev": 2.846, "percent_with_a_gap": 100.0}, "partly_crystallised": false, "strongest_bragg_peak_of_the_cations": 0.21, "mean_atom_of_the_channel_faces": {"bonds_to_insulator_anions": 2.0, "bonds_to_insulator_cations": 0.0, "bonds_along_the_face": 0.0, "share_with_under_four_bonds": 0.0}, "largest_force_left_ev_angstrom": 0.075, "quench_ps": 13.8, "structure_from_learned_potential": {"lattice_angstrom": [[11.361, 0.0, 0.0], [0.0, 11.361, 0.0], [0.0, 0.0, 30.959]], "sites_fractional": [["Ge", 0.9752, 0.9777, 0.4632], ["Ge", 0.2771, 0.254, 0.4692], ["Ge", 0.0001, 0.4958, 0.4539], ["Ge", 0.202, 0.7102, 0.4588], ["Ge", 0.5104, 0.9672, 0.4643], ["Ge", 0.7914, 0.2935, 0.4612], ["Ge", 0.4936, 0.4811, 0.4619], ["Ge", 0.7592, 0.7736, 0.4544], ["Ge", 0.137, 0.3649, 0.4164], ["Ge", 0.3858, 0.1135, 0.4213], ["Ge", 0.1161, 0.8734, 0.4151], ["Ge", 0.372, 0.6207, 0.4172], ["Ge", 0.6348, 0.3777, 0.4143], ["Ge", 0.88, 0.1311, 0.4172], ["Ge", 0.6281, 0.8784, 0.4068], ["Ge", 0.8723, 0.6261, 0.4124], ["Ge", 0.0048, 0.249, 0.3692], ["Ge", 0.2531, 0.9999, 0.3714], ["Ge", 0.998, 0.75, 0.3669], ["Ge", 0.252, 0.4976, 0.3687], ["Ge", 0.5013, 0.2466, 0.371], ["Ge", 0.7553, 0.0102, 0.3672], ["Ge", 0.4957, 0.747, 0.3682], ["Ge", 0.7494, 0.5023, 0.3667], ["Ge", 0.125, 0.125, 0.3211], ["Ge", 0.375, 0.375, 0.3211], ["Ge", 0.125, 0.625, 0.3211], ["Ge", 0.375, 0.875, 0.3211], ["Ge", 0.625, 0.125, 0.3211], ["Ge", 0.875, 0.375, 0.3211], ["Ge", 0.625, 0.625, 0.3211], ["Ge", 0.875, 0.875, 0.3211], ["Ge", 0.0, 0.0, 0.2752], ["Ge", 0.25, 0.25, 0.2752], ["Ge", 0.0, 0.5, 0.2752], ["Ge", 0.25, 0.75, 0.2752], ["Ge", 0.5, 0.0, 0.2752], ["Ge", 0.75, 0.25, 0.2752], ["Ge", 0.5, 0.5, 0.2752], ["Ge", 0.75, 0.75, 0.2752], ["Ge", 0.125, 0.375, 0.2294], ["Ge", 0.375, 0.125, 0.2294], ["Ge", 0.125, 0.875, 0.2294], ["Ge", 0.375, 0.625, 0.2294], ["Ge", 0.625, 0.375, 0.2294], ["Ge", 0.875, 0.125, 0.2294], ["Ge", 0.625, 0.875, 0.2294], ["Ge", 0.875, 0.625, 0.2294], ["Ge", 0.0, 0.25, 0.1835], ["Ge", 0.25, 0.0, 0.1835], ["Ge", 0.0, 0.75, 0.1835], ["Ge", 0.25, 0.5, 0.1835], ["Ge", 0.5, 0.25, 0.1835], ["Ge", 0.75, 0.0, 0.1835], ["Ge", 0.5, 0.75, 0.1835], ["Ge", 0.75, 0.5, 0.1835], ["Ge", 0.125, 0.125, 0.1376], ["Ge", 0.375, 0.375, 0.1376], ["Ge", 0.125, 0.625, 0.1376], ["Ge", 0.375, 0.875, 0.1376], ["Ge", 0.625, 0.125, 0.1376], ["Ge", 0.875, 0.375, 0.1376], ["Ge", 0.625, 0.625, 0.1376], ["Ge", 0.875, 0.875, 0.1376], ["Ge", 0.9983, 0.0042, 0.0895], ["Ge", 0.2526, 0.2504, 0.0907], ["Ge", 0.0003, 0.506, 0.0876], ["Ge", 0.2457, 0.7489, 0.0901], ["Ge", 0.499, 0.0071, 0.0955], ["Ge", 0.7534, 0.2469, 0.0914], ["Ge", 0.5, 0.5048, 0.0909], ["Ge", 0.7555, 0.7432, 0.0904], ["Ge", 0.1379, 0.3827, 0.044], ["Ge", 0.3894, 0.1327, 0.0473], ["Ge", 0.1256, 0.8803, 0.0444], ["Ge", 0.3739, 0.6282, 0.0432], ["Ge", 0.6373, 0.3829, 0.049], ["Ge", 0.8754, 0.1296, 0.0406], ["Ge", 0.6261, 0.8827, 0.0553], ["Ge", 0.8811, 0.6336, 0.0364], ["Ge", 0.004, 0.2714, 0.9977], ["Ge", 0.276, 0.9939, 0.0055], ["Ge", 0.9813, 0.7968, 0.9917], ["Ge", 0.2822, 0.4808, 0.9938], ["Ge", 0.5004, 0.2794, 0.0024], ["Ge", 0.7447, 0.9863, 0.0016], ["Ge", 0.4829, 0.7884, 0.0093], ["Ge", 0.7778, 0.4697, 0.997], ["Ti", 0.5296, 0.8669, 0.8363], ["O", 0.203, 0.3054, 0.7696], ["O", 0.4528, 0.9962, 0.8147], ["O", 0.575, 0.0917, 0.7476], ["O", 0.093, 0.6003, 0.4865], ["Zr", 0.003, 0.5823, 0.8296], ["O", 0.7125, 0.2483, 0.6016], ["O", 0.797, 0.7306, 0.5621], ["O", 0.9736, 0.2692, 0.7727], ["O", 0.4905, 0.9337, 0.6844], ["O", 0.5789, 0.4511, 0.8754], ["Ti", 0.5347, 0.1046, 0.9162], ["Ti", 0.5315, 0.3824, 0.7566], ["O", 0.1724, 0.1909, 0.688], ["O", 0.2644, 0.2317, 0.5253], ["O", 0.2541, 0.4869, 0.5434], ["O", 0.3483, 0.5815, 0.8536], ["O", 0.8133, 0.3274, 0.8921], ["Zr", 0.6794, 0.8623, 0.5523], ["O", 0.2329, 0.7475, 0.5133], ["Zr", 0.5222, 0.5985, 0.8446], ["O", 0.9095, 0.8649, 0.6185], ["O", 0.8726, 0.4879, 0.8049], ["O", 0.1497, 0.6651, 0.8658], ["O", 0.5296, 0.7393, 0.8862], ["O", 0.5254, 0.4988, 0.5164], ["O", 0.2648, 0.8512, 0.755], ["Zr", 0.2813, 0.9984, 0.7982], ["O", 0.8422, 0.7725, 0.6867], ["O", 0.3435, 0.9713, 0.5639], ["Ti", 0.9099, 0.9212, 0.6732], ["O", 0.3289, 0.056, 0.7351], ["O", 0.0269, 0.2085, 0.8637], ["O", 0.5888, 0.0077, 0.5932], ["Zr", 0.4084, 0.394, 0.5519], ["O", 0.1113, 0.8623, 0.5921], ["O", 0.5968, 0.008, 0.509], ["O", 0.591, 0.7452, 0.9717], ["O", 0.0633, 0.3451, 0.6272], ["O", 0.383, 0.1347, 0.9163], ["O", 0.206, 0.0946, 0.9721], ["Ti", 0.6758, 0.6648, 0.7636], ["O", 0.4817, 0.2252, 0.5577], ["O", 0.913, 0.1374, 0.6121], ["O", 0.5712, 0.7419, 0.7334], ["Zr", 0.8086, 0.7044, 0.623], ["Ti", 0.9703, 0.3258, 0.8978], ["O", 0.0821, 0.6714, 0.678], ["Ti", 0.6175, 0.9649, 0.6483], ["O", 0.014, 0.8812, 0.7227], ["O", 0.6516, 0.7237, 0.8212], ["O", 0.111, 0.0534, 0.7703], ["Zr", 0.2523, 0.7064, 0.8053], ["O", 0.6018, 0.1306, 0.6657], ["Ti", 0.3659, 0.829, 0.5429], ["O", 0.1298, 0.9964, 0.8988], ["O", 0.0648, 0.702, 0.7838], ["Zr", 0.313, 0.1386, 0.5821], ["O", 0.3179, 0.3203, 0.611], ["O", 0.807, 0.1302, 0.8047], ["Zr", 0.8077, 0.8345, 0.8329], ["O", 0.9001, 0.3799, 0.9778], ["Ti", 0.6573, 0.3503, 0.908], ["O", 0.7521, 0.8292, 0.8962], ["Zr", 0.2011, 0.1446, 0.9081], ["O", 0.8016, 0.996, 0.5565], ["O", 0.4585, 0.5115, 0.5972], ["Zr", 0.0718, 0.8356, 0.8792], ["O", 0.5281, 0.9519, 0.8914], ["O", 0.6439, 0.9993, 0.9572], ["O", 0.6109, 0.1896, 0.8748], ["O", 0.7762, 0.0099, 0.6731], ["O", 0.9947, 0.4421, 0.7191], ["Ti", 0.2248, 0.5096, 0.8826], ["O", 0.5813, 0.2418, 0.9544], ["Zr", 0.976, 0.1116, 0.8112], ["Ti", 0.6177, 0.8378, 0.9232], ["O", 0.6541, 0.5962, 0.6352], ["O", 0.4327, 0.2767, 0.7094], ["O", 0.9534, 0.2162, 0.6908], ["Zr", 0.1695, 0.9866, 0.7084], ["O", 0.0299, 0.017, 0.5138], ["O", 0.5876, 0.5321, 0.7861], ["Ti", 0.3127, 0.2796, 0.6676], ["O", 0.2711, 0.3576, 0.8683], ["O", 0.2485, 0.8537, 0.6709], ["O", 0.0461, 0.7847, 0.9413], ["O", 0.7748, 0.5555, 0.7286], ["Ti", 0.1788, 0.6158, 0.55], ["O", 0.5047, 0.7688, 0.5663], ["Ti", 0.5056, 0.6515, 0.6128], ["O", 0.358, 0.129, 0.6488], ["Zr", 0.9692, 0.7152, 0.7294], ["O", 0.7654, 0.3466, 0.6905], ["O", 0.2396, 0.5214, 0.941], ["O", 0.4094, 0.8641, 0.4863], ["O", 0.8272, 0.7472, 0.7741], ["Zr", 0.839, 0.3808, 0.7569], ["O", 0.6903, 0.4616, 0.9505], ["O", 0.3902, 0.3736, 0.981], ["Ti", 0.0784, 0.2944, 0.7257], ["O", 0.8573, 0.8903, 0.9823], ["Ti", 0.7055, 0.4933, 0.6792], ["O", 0.3863, 0.3679, 0.4777], ["O", 0.0861, 0.6094, 0.5987], ["O", 0.6693, 0.9506, 0.8206], ["O", 0.2869, 0.709, 0.5871], ["Ti", 0.2537, 0.4788, 0.7521], ["O", 0.3828, 0.8905, 0.9834], ["O", 0.1711, 0.5215, 0.8014], ["O", 0.0468, 0.4598, 0.8797], ["O", 0.6665, 0.8201, 0.6246], ["O", 0.4291, 0.7556, 0.8091], ["O", 0.9535, 0.943, 0.8393], ["Ti", 0.1723, 0.7627, 0.6275], ["O", 0.3847, 0.4323, 0.7812], ["O", 0.9293, 0.7183, 0.8598], ["O", 0.8722, 0.8656, 0.4765], ["Zr", 0.7756, 0.193, 0.6557], ["O", 0.6579, 0.7645, 0.496], ["O", 0.0625, 0.2561, 0.9432], ["O", 0.214, 0.8654, 0.8364], ["Ti", 0.0498, 0.1891, 0.6387], ["Ti", 0.3143, 0.2866, 0.8153], ["O", 0.4672, 0.2457, 0.8027], ["O", 0.9, 0.398, 0.4815], ["O", 0.567, 0.4618, 0.7063], ["Zr", 0.6257, 0.1322, 0.8064], ["Zr", 0.3998, 0.7831, 0.7122], ["O", 0.673, 0.311, 0.7735], ["Zr", 0.6462, 0.1509, 0.5541], ["O", 0.2569, 0.1435, 0.8377], ["O", 0.724, 0.2384, 0.5067], ["Zr", 0.041, 0.5022, 0.6538], ["O", 0.1376, 0.1161, 0.5934], ["O", 0.8713, 0.5408, 0.6467], ["O", 0.4239, 0.6868, 0.6605], ["Zr", 0.9791, 0.9954, 0.5757], ["Ti", 0.4718, 0.1052, 0.7049], ["O", 0.3074, 0.6309, 0.7433], ["O", 0.0478, 0.0118, 0.6611], ["O", 0.2085, 0.4154, 0.6963]]}, "structure_after_r2scan": {"lattice_angstrom": [[11.361, 0.0, 0.0], [0.0, 11.361, 0.0], [0.0, 0.0, 30.959]], "sites_fractional": [["Ge", 0.9745, 0.9714, 0.4613], ["Ge", 0.2731, 0.2508, 0.4656], ["Ge", 0.9961, 0.4895, 0.4516], ["Ge", 0.1976, 0.7056, 0.4568], ["Ge", 0.5025, 0.9619, 0.4621], ["Ge", 0.787, 0.2881, 0.4603], ["Ge", 0.4895, 0.4747, 0.4601], ["Ge", 0.7573, 0.7694, 0.452], ["Ge", 0.1346, 0.3614, 0.415], ["Ge", 0.382, 0.1099, 0.42], ["Ge", 0.1155, 0.8699, 0.4139], ["Ge", 0.3692, 0.6167, 0.4175], ["Ge", 0.6327, 0.3748, 0.4135], ["Ge", 0.878, 0.1273, 0.4174], ["Ge", 0.6258, 0.8754, 0.4062], ["Ge", 0.8693, 0.6213, 0.4116], ["Ge", 0.0018, 0.2459, 0.3682], ["Ge", 0.2511, 0.997, 0.3697], ["Ge", 0.9952, 0.7475, 0.3662], ["Ge", 0.2504, 0.4954, 0.3678], ["Ge", 0.4993, 0.2444, 0.37], ["Ge", 0.7529, 0.008, 0.3665], ["Ge", 0.4934, 0.7447, 0.3674], ["Ge", 0.747, 0.4993, 0.3655], ["Ge", 0.125, 0.125, 0.3211], ["Ge", 0.375, 0.375, 0.3211], ["Ge", 0.125, 0.625, 0.3211], ["Ge", 0.375, 0.875, 0.3211], ["Ge", 0.625, 0.125, 0.3211], ["Ge", 0.875, 0.375, 0.3211], ["Ge", 0.625, 0.625, 0.3211], ["Ge", 0.875, 0.875, 0.3211], ["Ge", 0.0, 0.0, 0.2752], ["Ge", 0.25, 0.25, 0.2752], ["Ge", 0.0, 0.5, 0.2752], ["Ge", 0.25, 0.75, 0.2752], ["Ge", 0.5, 0.0, 0.2752], ["Ge", 0.75, 0.25, 0.2752], ["Ge", 0.5, 0.5, 0.2752], ["Ge", 0.75, 0.75, 0.2752], ["Ge", 0.125, 0.375, 0.2294], ["Ge", 0.375, 0.125, 0.2294], ["Ge", 0.125, 0.875, 0.2294], ["Ge", 0.375, 0.625, 0.2294], ["Ge", 0.625, 0.375, 0.2294], ["Ge", 0.875, 0.125, 0.2294], ["Ge", 0.625, 0.875, 0.2294], ["Ge", 0.875, 0.625, 0.2294], ["Ge", 0.0, 0.25, 0.1835], ["Ge", 0.25, 0.0, 0.1835], ["Ge", 0.0, 0.75, 0.1835], ["Ge", 0.25, 0.5, 0.1835], ["Ge", 0.5, 0.25, 0.1835], ["Ge", 0.75, 0.0, 0.1835], ["Ge", 0.5, 0.75, 0.1835], ["Ge", 0.75, 0.5, 0.1835], ["Ge", 0.125, 0.125, 0.1376], ["Ge", 0.375, 0.375, 0.1376], ["Ge", 0.125, 0.625, 0.1376], ["Ge", 0.375, 0.875, 0.1376], ["Ge", 0.625, 0.125, 0.1376], ["Ge", 0.875, 0.375, 0.1376], ["Ge", 0.625, 0.625, 0.1376], ["Ge", 0.875, 0.875, 0.1376], ["Ge", 0.9969, 0.0038, 0.0895], ["Ge", 0.2517, 0.2503, 0.0907], ["Ge", 0.9992, 0.5057, 0.0876], ["Ge", 0.244, 0.7488, 0.0902], ["Ge", 0.4987, 0.0072, 0.0951], ["Ge", 0.7525, 0.2469, 0.0915], ["Ge", 0.4992, 0.5048, 0.0911], ["Ge", 0.754, 0.7439, 0.0904], ["Ge", 0.1334, 0.3798, 0.0434], ["Ge", 0.3854, 0.1301, 0.0461], ["Ge", 0.1225, 0.879, 0.0439], ["Ge", 0.3715, 0.6269, 0.043], ["Ge", 0.6336, 0.3804, 0.0488], ["Ge", 0.8705, 0.1271, 0.0396], ["Ge", 0.623, 0.8806, 0.0541], ["Ge", 0.878, 0.6323, 0.0354], ["Ge", 0.9963, 0.271, 0.9977], ["Ge", 0.2728, 0.99, 0.0044], ["Ge", 0.9765, 0.7966, 0.9913], ["Ge", 0.2779, 0.4788, 0.9945], ["Ge", 0.4952, 0.2792, 0.0025], ["Ge", 0.7401, 0.9827, 0.0003], ["Ge", 0.4795, 0.7864, 0.0087], ["Ge", 0.7722, 0.4678, 0.9966], ["Ti", 0.5146, 0.8636, 0.8352], ["O", 0.1861, 0.2989, 0.7676], ["O", 0.4351, 0.9926, 0.8146], ["O", 0.5579, 0.0887, 0.7473], ["O", 0.0889, 0.5954, 0.4835], ["Zr", 0.9896, 0.5754, 0.8293], ["O", 0.6977, 0.2395, 0.6007], ["O", 0.7826, 0.7196, 0.5626], ["O", 0.9551, 0.2573, 0.7708], ["O", 0.4734, 0.9266, 0.6836], ["O", 0.5647, 0.4499, 0.8761], ["Ti", 0.5238, 0.1055, 0.9153], ["Ti", 0.5147, 0.3771, 0.7587], ["O", 0.1557, 0.1826, 0.686], ["O", 0.2525, 0.2218, 0.5209], ["O", 0.2521, 0.4852, 0.5387], ["O", 0.3335, 0.5747, 0.852], ["O", 0.8006, 0.3259, 0.8911], ["Zr", 0.6695, 0.853, 0.5509], ["O", 0.2225, 0.745, 0.5116], ["Zr", 0.5077, 0.5967, 0.8451], ["O", 0.8895, 0.8575, 0.6175], ["O", 0.8609, 0.4816, 0.8033], ["O", 0.1361, 0.6578, 0.8647], ["O", 0.513, 0.7425, 0.8845], ["O", 0.5224, 0.4912, 0.5147], ["O", 0.2506, 0.8445, 0.754], ["Zr", 0.2648, 0.9931, 0.7972], ["O", 0.8289, 0.7643, 0.686], ["O", 0.3324, 0.9676, 0.5616], ["Ti", 0.8954, 0.9139, 0.6717], ["O", 0.3124, 0.0486, 0.734], ["O", 0.0117, 0.2093, 0.8635], ["O", 0.5851, 0.9998, 0.5919], ["Zr", 0.4036, 0.3917, 0.5501], ["O", 0.0941, 0.8467, 0.5919], ["O", 0.5845, 0.0031, 0.5079], ["O", 0.5825, 0.7429, 0.9692], ["O", 0.0454, 0.3346, 0.6255], ["O", 0.3724, 0.137, 0.9132], ["O", 0.2002, 0.0815, 0.9682], ["Ti", 0.6612, 0.6556, 0.7629], ["O", 0.4702, 0.2192, 0.5554], ["O", 0.8968, 0.1237, 0.6108], ["O", 0.5575, 0.7307, 0.7316], ["Zr", 0.7908, 0.6943, 0.6237], ["Ti", 0.9567, 0.3233, 0.899], ["O", 0.0687, 0.6612, 0.6773], ["Ti", 0.6017, 0.9553, 0.6477], ["O", 0.0009, 0.8737, 0.721], ["O", 0.6386, 0.7155, 0.8203], ["O", 0.0946, 0.046, 0.7695], ["Zr", 0.238, 0.6986, 0.804], ["O", 0.5843, 0.1208, 0.6644], ["Ti", 0.3555, 0.8253, 0.5404], ["O", 0.1121, 0.9969, 0.8936], ["O", 0.0505, 0.6967, 0.783], ["Zr", 0.2973, 0.1352, 0.5788], ["O", 0.3054, 0.3143, 0.6081], ["O", 0.7931, 0.1213, 0.8054], ["Zr", 0.7934, 0.827, 0.831], ["O", 0.8923, 0.3766, 0.9757], ["Ti", 0.6465, 0.3514, 0.9087], ["O", 0.7382, 0.8264, 0.8939], ["Zr", 0.1885, 0.1416, 0.9065], ["O", 0.7946, 0.9819, 0.5522], ["O", 0.4489, 0.5108, 0.595], ["Zr", 0.0582, 0.8322, 0.8778], ["O", 0.5185, 0.9545, 0.8901], ["O", 0.6383, 0.9974, 0.9559], ["O", 0.5989, 0.1889, 0.8734], ["O", 0.7583, 0.9992, 0.6725], ["O", 0.9787, 0.4287, 0.7174], ["Ti", 0.2109, 0.5063, 0.8835], ["O", 0.573, 0.2418, 0.9534], ["Zr", 0.9626, 0.1059, 0.8119], ["Ti", 0.6064, 0.8397, 0.9222], ["O", 0.6394, 0.585, 0.6353], ["O", 0.4131, 0.2665, 0.7075], ["O", 0.9367, 0.2031, 0.6889], ["Zr", 0.1548, 0.9782, 0.7072], ["O", 0.0246, 0.0063, 0.513], ["O", 0.5707, 0.524, 0.7867], ["Ti", 0.2966, 0.2715, 0.6651], ["O", 0.2521, 0.3539, 0.8672], ["O", 0.2342, 0.8446, 0.67], ["O", 0.0396, 0.7829, 0.9402], ["O", 0.7556, 0.5441, 0.7278], ["Ti", 0.1722, 0.6104, 0.548], ["O", 0.4927, 0.7631, 0.5636], ["Ti", 0.4958, 0.6505, 0.6118], ["O", 0.3397, 0.1213, 0.6462], ["Zr", 0.9563, 0.7092, 0.7286], ["O", 0.7494, 0.335, 0.6897], ["O", 0.2314, 0.5181, 0.9414], ["O", 0.3999, 0.8583, 0.4834], ["O", 0.812, 0.738, 0.7723], ["Zr", 0.8228, 0.3727, 0.7564], ["O", 0.6835, 0.4628, 0.9501], ["O", 0.3866, 0.3738, 0.9806], ["Ti", 0.0597, 0.2831, 0.7241], ["O", 0.8531, 0.8894, 0.9801], ["Ti", 0.6856, 0.4805, 0.679], ["O", 0.3838, 0.3607, 0.4758], ["O", 0.0837, 0.5947, 0.5977], ["O", 0.6526, 0.9424, 0.8171], ["O", 0.2769, 0.7046, 0.5849], ["Ti", 0.2337, 0.4727, 0.7494], ["O", 0.3791, 0.8868, 0.982], ["O", 0.1535, 0.5148, 0.799], ["O", 0.0334, 0.4565, 0.8803], ["O", 0.6436, 0.8056, 0.6245], ["O", 0.4163, 0.7499, 0.8074], ["O", 0.9379, 0.9356, 0.8373], ["Ti", 0.1618, 0.7507, 0.6269], ["O", 0.365, 0.4285, 0.7789], ["O", 0.9159, 0.7132, 0.8583], ["O", 0.8763, 0.8544, 0.4724], ["Zr", 0.7597, 0.1826, 0.6545], ["O", 0.655, 0.7639, 0.4936], ["O", 0.0533, 0.2502, 0.9432], ["O", 0.1998, 0.8572, 0.8348], ["Ti", 0.0341, 0.1785, 0.6367], ["Ti", 0.2962, 0.2847, 0.8139], ["O", 0.4512, 0.2452, 0.8014], ["O", 0.8958, 0.3934, 0.4795], ["O", 0.549, 0.4485, 0.7063], ["Zr", 0.6121, 0.1276, 0.806], ["Zr", 0.385, 0.7748, 0.7115], ["O", 0.6592, 0.3037, 0.7741], ["Zr", 0.633, 0.145, 0.5516], ["O", 0.2403, 0.141, 0.8355], ["O", 0.7165, 0.2337, 0.5056], ["Zr", 0.0279, 0.4924, 0.652], ["O", 0.123, 0.1083, 0.5913], ["O", 0.8592, 0.5331, 0.646], ["O", 0.4093, 0.6824, 0.6586], ["Zr", 0.9667, 0.9836, 0.5739], ["Ti", 0.4555, 0.099, 0.7042], ["O", 0.291, 0.6248, 0.7413], ["O", 0.0349, 0.0014, 0.6588], ["O", 0.192, 0.4091, 0.6933]]}, "definitions": "The barrier for holes is the channel's valence edge less the insulator's, and that for electrons is the insulator's conduction edge less the channel's. By our own rule, the glass's valence edge passes over one filled level for every 20 anions, which in oxides usually puts it 0.2 to 0.7 eV under the highest, and with nitrogen can put it further. Its conduction edge passes over up to as many empty levels that are spread over fewer than ten atoms.", "run_times": ["r²SCAN and HSE06 on the channel's crystal in our DFT code (8 atoms): 44 s on 16 vCPUs (Intel Xeon).", "melt, quench and vibrations of the glass with PET-MAD, 6 runs (102 atoms): 2,194 to 2,391 s each on 4 vCPUs (AMD EPYC).", "r²SCAN relaxation of the glass in our DFT code, 6 runs (102 atoms): 197 to 499 s each on 16 vCPUs (AMD EPYC, Intel Xeon).", "levels of the glass in our DFT code, once with HSE06 and twice with dielectric-dependent PBE0, 6 runs (102 atoms): 235 to 351 s each on 16 vCPUs (AMD EPYC, Intel Xeon).", "melt and quench of the insulator on the channel with PET-MAD, 10 runs (230 atoms): 621 to 3,960 s each on 16 vCPUs (AMD EPYC, Intel Xeon).", "r²SCAN relaxation of the stack in our DFT code, 10 runs (230 atoms): 264 to 500 s each on 16 vCPUs (AMD EPYC, Intel Xeon)."]}